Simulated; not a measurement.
{"formula": "GaPSeS3", "space_group": "P1", "property": "point defect", "of": {"defect": "Se on S's site", "site": ["S", "1a", 0.1543, 0.0935, 0.7446]}, "method": {"name": "HSE06 supercell at one k-point, with the atoms held where r²SCAN left them after a search in PBEsol, and corrected for its size", "program": "VASP 6.6.1, with our DFT code for the band gap and the permittivities, and pydefect 0.10.1 for the correction", "known_error": "This sort of defect wasn't checked systematically, but donors' levels deeper than 0.1 eV were 0.3 eV from measured ones on average, and anion vacancies' 0.5 eV; it binds localised holes less deeply than our study in r²SCAN, by up to 2 eV in the widest gaps."}, "notes": ["An electron that might trap itself beside it wasn't sought. Only the nearest neighbours are listed, so longer bonds may be left out.", "The remaining notes are on the crystal's structure and ground state.", "The gap in r²SCAN is typically 20 to 30% too narrow, by our tests."], "caution": "Some of these results are doubtful; see the notes after them.", "values": {"host_band_gap_eV": 3.14, "stable_charges": [0], "further_charges_may_be_stable": true, "transition_levels": []}, "structure": {"cell": {"a": 5.611, "b": 5.718, "c": 5.937, "alpha": 117.49, "beta": 118.06, "gamma": 90.1}, "sites": [["Ga", "1a", 0, 0, 0], ["P", "1a", 0.2567, 0.7616, 0.5057], ["Se", "1a", 0.8854, 0.4092, 0.2509], ["S", "1a", 0.1543, 0.0935, 0.7446], ["S", "1a", 0.3552, 0.8577, 0.2605], ["S", "1a", 0.5937, 0.6569, 0.7444]], "relaxed_in": "r²SCAN", "starting_structure": "a calculated one from the Open Quantum Materials Database"}, "ground_state": {"method": "r²SCAN", "program": "our DFT code", "energy_above_hull_meV_per_atom": 3, "magnetic_order": "none"}, "notes_on_the_results": {"notes": ["Charges from +2 to −2 were calculated, in a supercell of 48 atoms whose images lie 11.2 Å apart. There, at one mean-value k-point, away from Γ, VASP relaxed 19 defect structures with PBEsol, and then, with r²SCAN, the best at each charge that the defect held. A relaxation stops, often at its first step in the second functional, once it is predicted to gain under 4 meV more in the first or 8 meV in the second, and that gain is counted. One that runs out of steps may have up to 50 meV left. The size correction (after Kumagai and Oba) uses a static permittivity of 7.6 to 9.2 by axis. Of three sites it is on the one that is lowest at a charge of 0, by 0.01 and 0.02 eV in PBEsol. Its other charges were started only there, and on another site its levels may differ.", "VASP then ran HSE06 on five of the defect's structures and on the perfect cell, with the atoms held. Those are the states that were stable in r²SCAN or might become so, and the hybrid hasn't tested any other charge. The valence-band top is the perfect cell's highest level, moved by r²SCAN's step from its k-point to the true top, and the gap of 3.1 eV is HSE06's by our DFT code.", "The study in r²SCAN has these doubts. At a charge of −2, but for the move of the conduction-band bottom to HSE06's, electrons are bound hardly more deeply than in the perfect crystal, if at all, and may lie on the host. So that charge isn't counted. Whether a charge more negative than 0 is stable isn't known, since that turns on an energy that this method can't give. The hybrid ran only on its structures, so a level beside a charge of −2 isn't settled here either.", "The defect is neutral at every Fermi level, with no level found in the gap. No positive state was found to be stable in the gap (though the crossing (+1/0) lies only 0.06 eV inside the valence band). No negative state was found to be stable in the gap (though the crossing (0/−1) lies only 0.21 eV inside the conduction band).", "Counting from the valence-band top, the study from r²SCAN's energies, in the same gap, has (+1/0) at 0.13 eV; (0/−2) at 3.13 eV. That study's energy at a charge of +1 isn't plain r²SCAN's, whose self-interaction tends to spread a carrier. The trapped hole's energy is taken from its orbital, as calculated in the same structure without that carrier. Not all of that study's levels are settled.", "At a charge of 0, it has 1 P at 2.21 Å and 1 Ga at 2.41 Å, where S had 1 P at 2.06 Å and 1 Ga at 2.31 Å.", "HSE06 often makes so wide a gap too narrow, by a few tenths of an eV or, in the widest, by over 2 eV, so levels may lie further from one edge or both than is given, and one just inside the true gap may be missed."]}, "run_times": {"this_property": ["Our DFT code, r²SCAN single point (6 atoms, 4×4×4 k-mesh): 14 s on 4 vCPUs (Intel Xeon).", "Our DFT code, HSE06 single point with band energies (6 atoms, 4×4×4 k-mesh, bands at 2 k-points): 35 s on 16 vCPUs (AMD EPYC).", "Our DFT code, r²SCAN single point with band energies (6 atoms, 5×5×5 k-mesh, bands at 4 k-points): 23 s on 4 vCPUs (Intel Xeon).", "Our DFT code, r²SCAN DFPT Γ-point phonons, permittivity and Born charges with their ground state (6 atoms, 120 k-points, further k-points of its own for the field's response): 30 s on 16 vCPUs (AMD EPYC).", "pydefect, finite-size charge corrections, 27 runs: 2 to 6 s each on 4 vCPUs, summing to 88 s.", "Its runs, timed or not, include those on the perfect crystal, and the semilocal search for the defect's structures."]}}